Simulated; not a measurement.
{"formula": "BaAg2HfF8", "space_group": "P2/m", "property": "electric field gradients and quadrupole couplings", "method": {"name": "r²SCAN", "program": "dft", "known_error": "In our tests on 74 crystals, 83 quadrupole couplings of various elements lay typically 10% from the measured ones, and within 25% four times in five, though small ones can be far off."}, "notes": ["The gradients are for atoms at rest. Vzz is the tensor's principal value of largest size. A coupling is the size of eQVzz/h, for the isotope's tabulated quadrupole moment Q (Stone, IAEA, INDC(NDS)-0833, 2021). A site's number counts its element's sites in the structure's order.", "Spin–orbit coupling is left out, which can move the gradients at and beside Hf. In our tests it moved some heavy elements' by next to nothing, and Bi's in Bi₂Se₃ by over half.", "The remaining notes are on the crystal's structure and ground state.", "r²SCAN puts Cu's and Ag's filled d levels too high, so such a compound's gap is typically 1 to 2 eV too narrow, and can close."], "structure": {"cell": {"a": 4.454, "b": 7.858, "c": 5.586, "beta": 95.83}, "sites": [["Ag", "2i", 0, 0.2472, 0], ["Ba", "1g", 0.5, 0, 0.5], ["Hf", "1h", 0.5, 0.5, 0.5], ["F", "2m", -0.0207, 0, 0.2459], ["F", "2n", 0.1121, 0.5, 0.2834], ["F", "4o", 0.3922, 0.3061, 0.7121]], "relaxed_in": "r²SCAN", "starting_structure": "a calculated one from the Alexandria database"}, "values": {"sites": {"Ag": {"Vzz_1e21_V_per_m2": 10.4, "asymmetry": 0.15}, "Ba": {"Vzz_1e21_V_per_m2": -15.1, "asymmetry": 0.37, "Vzz_axis": "along a", "isotope": "137Ba", "quadrupole_coupling_size_MHz": 86.0, "highest_NQR_line_MHz": 44.0}, "Hf": {"Vzz_1e21_V_per_m2": 27.9, "asymmetry": 0.09, "isotope": "177Hf", "quadrupole_coupling_size_MHz": 2272, "highest_NQR_line_MHz": 486}, "F1": {"Vzz_1e21_V_per_m2": 3.22, "asymmetry": 0.27}, "F2": {"Vzz_1e21_V_per_m2": 2.95, "asymmetry": 0.72}, "F3": {"Vzz_1e21_V_per_m2": 3.42, "asymmetry": 0.46}}}, "ground_state": {"method": "r²SCAN", "program": "dft", "energy_above_hull_meV_per_atom": 97, "magnetic_order": "none"}, "run_times": {"this_property": ["r²SCAN single point with electric field gradients (12 atoms, 216 k-points): 24 s on 4 vCPUs (AMD EPYC)."]}}